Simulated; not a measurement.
{"formula": "Zr6FeTe2", "space_group": "P-62m", "property": "phonon spectrum", "method": {"name": "harmonic phonons by finite displacements in r²SCAN", "program": "The DFT code for the forces and phonopy 4.13 for the interpolation, with our own scripts for the force constants and sums", "known_error": "In our tests on crystals that r²SCAN makes magnetic metals, the highest optical frequency at Γ, without any longitudinal shift, was typically 4% from the measured one and at worst 19% (12 crystals), but it gave a stable ferromagnet (hcp Co) a large imaginary mode in two programs."}, "notes": ["The force constants are from frozen waves at 12 distinct wavevectors, on a superlattice that is at least 14 Å across.", "The k-mesh stands for a supercell 40 Å across, and not the 48 or more that we aim at in a metal, to keep within our limits on one calculation's memory and time.", "In its magnetic state the force constants repeat in a cell 2 times the primitive one, in which modes are counted.", "The electrons are smeared by 0.15 eV, which weakens any anomaly that comes from the Fermi surface.", "The modes are counted in a larger cell than the crystal's primitive one, and each wave holds several of the crystal's own. So Γ, the zone's boundary and a wave that doubles the cell are here the larger cell's, and no frequency counts as the crystal's value at one of those.", "The sums over the modes are given whether or not the crystal survives to each temperature, and leave out anharmonicity, thermal expansion, the electrons' part and the spins' part.", "The k-points can move a metal's low modes far: in our tests a denser mesh raised one by half in one metal, and made a large imaginary one real in another.", "An instability that the Fermi surface causes between the calculated wavevectors could be missed, as could a weak one to a uniform strain.", "The Debye temperature is that of a Debye spectrum with the same mean frequency, and can lie far from the usual one, which rests on the sound waves.", "Wavevectors q are in the reciprocal axes of the conventional cell.", "The values leave out spin–orbit coupling.", "The remaining notes are on the crystal's structure and ground state.", "r²SCAN can give a metal moments that are too large, or that the real one lacks, and can choose the wrong order."], "caution": "Some of these results are doubtful; see the notes after them.", "structure": {"cell": {"a": 7.766, "c": 3.68}, "sites": [["Zr", "3f", 0.4074, 0, 0], ["Zr", "3g", 0.7603, 0, 0.5], ["Fe", "1a", 0, 0, 0], ["Te", "2d", "1/3", "2/3", 0.5]], "relaxed_in": "r²SCAN", "starting_structure": "a measured one from the Crystallography Open Database"}, "values": {"has_imaginary_modes": false, "highest_frequency_cm-1": 248, "dispersion_in_the_larger_cell_cm-1": {"(ζ, 0, 0)": {"ζ = 0": [0, 0, 0, 62, 66, 73, 75, 91, 99, 99, 108, 110, 113, 115, 115, 116, 120, 125, 126, 126, 127, 129, 130, 132, 133, 148, 148, 152, 159, 160, 162, 163, 165, 168, 168, 171, 177, 182, 185, 186, 187, 188, 189, 192, 200, 200, 201, 202, 204, 205, 207, 207, 211, 213], "ζ = 1/8*": [17, 19, 32, 50, 57, 77, 87, 90, 93, 95, 98, 111, 112, 116, 118, 121, 122, 123, 125, 125, 127, 129, 130, 132, 136, 147, 149, 155, 156, 161, 162, 163, 167, 169, 170, 172, 174, 182, 183, 185, 186, 187, 190, 192, 200, 201, 201, 203, 205, 205, 206, 207, 210, 213], "ζ = 1/4": [33, 34, 38, 38, 61, 62, 88, 88, 92, 96, 103, 103, 117, 119, 119, 119, 122, 122, 123, 123, 128, 130, 130, 130, 143, 143, 151, 152, 159, 160, 163, 165, 168, 169, 172, 173, 175, 175, 184, 184, 185, 186, 190, 192, 200, 202, 203, 204, 204, 205, 205, 209, 210, 212]}, "(ζ, ζ, 0)": {"ζ = 0": [0, 0, 0, 62, 66, 73, 75, 91, 99, 99, 108, 110, 113, 115, 115, 116, 120, 125, 126, 126, 127, 129, 130, 132, 133, 148, 148, 152, 159, 160, 162, 163, 165, 168, 168, 171, 177, 182, 185, 186, 187, 188, 189, 192, 200, 200, 201, 202, 204, 205, 207, 207, 211, 213], "ζ = 1/3*": [39, 44, 69, 71, 73, 74, 83, 85, 86, 89, 90, 103, 110, 118, 119, 120, 122, 122, 128, 128, 129, 129, 131, 133, 134, 143, 145, 147, 152, 156, 157, 165, 168, 169, 170, 173, 173, 180, 180, 185, 187, 187, 194, 198, 199, 200, 202, 204, 204, 207, 207, 208, 212, 212], "ζ = 1/2": [63, 63, 67, 67, 74, 74, 75, 75, 89, 89, 109, 109, 112, 112, 115, 115, 120, 120, 123, 123, 127, 127, 134, 134, 134, 134, 145, 145, 158, 158, 167, 167, 169, 169, 171, 171, 177, 177, 180, 180, 183, 183, 194, 194, 201, 201, 204, 204, 207, 207, 207, 207, 213, 213]}, "(0, 0, ζ)": {"ζ = 0": [0, 0, 0, 62, 66, 73, 75, 91, 99, 99, 108, 110, 113, 115, 115, 116, 120, 125, 126, 126, 127, 129, 130, 132, 133, 148, 148, 152, 159, 160, 162, 163, 165, 168, 168, 171, 177, 182, 185, 186, 187, 188, 189, 192, 200, 200, 201, 202, 204, 205, 207, 207, 211, 213], "ζ = 1/4": [59, 68, 68, 75, 84, 85, 86, 90, 93, 96, 106, 106, 109, 109, 112, 116, 124, 128, 132, 132, 137, 138, 142, 143, 146, 146, 147, 150, 152, 154, 164, 164, 167, 168, 168, 171, 172, 177, 179, 182, 182, 183, 187, 189, 193, 196, 196, 203, 204, 205, 207, 207, 234, 235], "ζ = 1/2": [72, 72, 83, 90, 97, 98, 100, 102, 106, 106, 112, 113, 116, 117, 120, 120, 125, 128, 128, 141, 142, 146, 147, 148, 153, 156, 156, 157, 161, 161, 162, 162, 164, 166, 166, 170, 170, 175, 178, 178, 182, 185, 186, 186, 192, 194, 196, 196, 197, 197, 204, 204, 244, 247]}}, "density_of_states": {"bin_width_cm-1": 20, "percent_of_modes": [0, 0, 2, 6, 9, 12, 13, 15, 16, 16, 9, 1, 1]}, "mean_frequency_cm-1": 148, "mean_frequency_by_element_cm-1": {"Zr": 147, "Fe": 165, "Te": 141}, "debye_temperature_of_the_mean_frequency_K": 283, "widest_gap_cm-1": 0, "zero_point_energy_meV_per_atom": 27.5, "vibrational_free_energy_meV_per_atom": {"50 K": 27, "100 K": 23, "200 K": 3, "298 K": -29, "600 K": -169, "1000 K": -414}, "vibrational_entropy_J_per_K_mol_atoms": {"50 K": 3.2, "100 K": 12.0, "200 K": 26.0, "298 K": 35.3, "600 K": 52.4, "1000 K": 65.0}, "isochoric_heat_capacity_J_per_K_mol_atoms": {"50 K": 7.7, "100 K": 17.2, "200 K": 22.6, "298 K": 23.8, "600 K": 24.7, "1000 K": 24.8}, "isochoric_specific_heat_at_298_K_J_per_g_K": 0.25, "mean_on_site_force_constant_N_per_m": {"Zr": 126, "Fe": 98, "Te": 163}, "rms_displacement_along_one_axis_at_298_K_Å": {"Zr": 0.076, "Fe": 0.088, "Te": 0.069}, "rms_displacement_along_one_axis_at_0_K_Å": {"Zr": 0.038, "Fe": 0.046, "Te": 0.033}, "rms_displacement_by_axis_at_298_K_Å": {"Zr": {"c": 0.084, "perpendicular to c": 0.072}, "Fe": {"c": 0.089, "perpendicular to c": 0.088}, "Te": {"c": 0.067, "perpendicular to c": 0.069}}}, "ground_state": {"method": "r²SCAN", "program": "dft", "energy_above_hull_meV_per_atom": 0, "magnetic_order": "ferromagnetic", "kind_of_order_is_decided_in_this_method": false}, "notes_on_the_results": {"notes": ["Those differ slightly, which adds to the error of any difference between the runs, and can by itself fail a check.", "At Γ the optical modes are at 62, 66, 73, 75, 91, 99, 99, 108, 110, 113, 115, 115, 116, 120, 125, 126, 126, 127, 129, 130, 132, 133, 148, 148, 152, 159, 160, 162, 163, 165, 168, 168, 171, 177, 182, 185, 186, 187, 188, 189, 192, 200, 200, 201, 202, 204, 205, 207, 207, 211 and 213 cm⁻¹.", "On the zone's boundary, where a wave doubles the cell, the lowest mode at each point is 33 cm⁻¹ at q = (1/4, 0, 0), 57 cm⁻¹ at q = (1/4, 1/4, 0), 63 cm⁻¹ at q = (1/2, 0, 0), 70 cm⁻¹ at q = (1/4, 0, 1/2), 72 cm⁻¹ at q = (0, 0, 1/2), 76 cm⁻¹ at q = (1/4, 1/4, 1/2) and 78 cm⁻¹ at q = (1/2, 0, 1/2). The softest has 62% of its kinetic energy on Zr and 30% on Te, and moves the atoms mostly perpendicular to c.", "The spectrum has no gap wider than 6 cm⁻¹.", "The forces are those of its calculated ferromagnetic order at 0 K.", "The dispersion's lines are in the reciprocal axes of the conventional cell, and run from Γ up to the wave that doubles the cell in which modes are counted, so each point also has the modes that are folded onto it. A point with * is interpolated, which is least sure for the lowest branches, and can make a real mode imaginary. The moments make some equivalent directions unlike. Each line is only one of those, and its indices don't say which.", "The remaining notes are on the crystal's structure and ground state.", "The magnetic order is undecided, since an order that lay near or below parallel spins in rougher runs has no final run on this structure.", "A distortion to a lower symmetry shifts atoms by up to 0.07 Å, which is averaged out in the structure that is given."]}, "run_times": {"this_property": ["r²SCAN single point, 147 runs (spin-polarised): from 59 s (18 atoms, 128 k-points) to 6.9 min (36 atoms, 64 k-points) on 16 vCPUs, summing to 8.9 h.", "r²SCAN single point, 56 runs (72 atoms, 32 k-points, spin-polarised): 86 min to 2.3 h each on 16 vCPUs (AMD EPYC), summing to 103 h.", "phonopy, phonon spectrum and thermal properties from given force constants (18 atoms): 2 s on 4 vCPUs (AMD EPYC).", "phonopy, phonon density of states from given force constants (18 atoms): 2 s on 4 vCPUs (AMD EPYC).", "phonopy, phonon dispersion from given force constants (18 atoms): 1 s on 4 vCPUs (AMD EPYC).", "Together these used 1789 vCPU-hours."]}}